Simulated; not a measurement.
{"formula": "Ag2ScInSe4", "space_group": "I-4", "property": "Bader charges", "method": {"name": "r²SCAN+rVV10, with Bader's analysis of the density", "program": "our DFT code", "known_error": "In our tests on over 100 crystals, our DFT code's and VASP's mean charges of an element differed by 0.01 e in the median, and by about 0.3 e at most, in perchlorates, where our DFT code's match a calculation with all the electrons."}, "notes": ["A Bader charge is not an oxidation state: in a salt it's usually smaller, and in an alloy it also counts how the atoms share the space.", "Our own script averages the atoms' charges, and gives any maximum of the density on a bond between two like atoms of a non-metal or metalloid to those atoms.", "The remaining notes are on the crystal's structure and ground state.", "r²SCAN+rVV10 puts Cu's and Ag's filled d levels too high, so such a compound's gap is typically 0.6 to 1.1 eV too narrow, and can close."], "structure": {"cell": {"a": 6.064, "c": 11.917}, "sites": [["Ag", "2a", 0, 0, 0], ["Ag", "2c", 0, 0.5, 0.25], ["Sc", "2b", 0, 0, 0.5], ["In", "2d", 0, 0.5, 0.75], ["Se", "8g", 0.241, 0.2488, 0.624]], "relaxed_in": "r²SCAN+rVV10", "starting_structure": "a calculated one from the Alexandria database"}, "values": {"mean_charges_e": {"Ag": 0.34, "Sc": 1.76, "In": 1.16, "Se": -0.9}, "mean_basin_volumes_Å3": {"Ag": 23.8, "Sc": 12.7, "In": 20.8, "Se": 34.5}}, "ground_state": {"method": "r²SCAN+rVV10", "program": "our DFT code", "energy_above_hull_meV_per_atom": 99, "magnetic_order": "none"}, "run_times": {"this_property": ["Our DFT code, r²SCAN+rVV10 single point with Bader charges (8 atoms, 200 k-points): 40 s on 4 vCPUs (AMD EPYC)."]}}